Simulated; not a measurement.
{"formula": "Cs3Ag2CoCl9", "space_group": "P-3m1", "property": "magnetic ground state among collinear orders", "method": {"name": "r²SCAN+U+rVV10 (U = 2.3 eV on Co)", "program": "dft", "known_error": "On oxides and halides with a U in our tests, it told rightly whether a magnet has a net moment or is an antiferromagnet in 158 of 184, missed measured ordered moments by 0.3 μB on average, and gave an order to 10 of 11 that really have none. Its competing phases and elements may have used any of our builds. Put on one zero, their energies agreed within 0.13 meV per atom in nine of ten, but about one magnetic run in fifty ended in another state."}, "notes": ["The moments are spins alone, and a site's is that within a sphere whose radius is about 0.4 of its atom's shortest bond."], "caution": "Some of these results are doubtful; see the notes after them.", "structure": {"cell": {"a": 7.156, "c": 8.766}, "sites": [["Cs", "1a", 0, 0, 0], ["Cs", "2d", "1/3", "2/3", 0.3352], ["Ag", "2d", "1/3", "2/3", 0.8307], ["Co", "1b", 0, 0, 0.5], ["Cl", "3e", 0.5, 0, 0], ["Cl", "6i", 0.161, 0.839, 0.6602]], "relaxed_in": "r²SCAN+U+rVV10 (U = 2.3 eV on Co)", "starting_structure": "a calculated one from the Alexandria database"}, "values": {"magnetic_order": "antiferromagnetic", "kind_of_order_is_decided_in_this_method": true, "net_moment_μB_per_formula_unit": 0.0, "site_moments_μB": {"Ag": [0.1, -0.1], "Co": [2.58, -2.58]}, "list_of_orders": [{"order": "spins opposed in 1/3 of the Co–Co pairs at 7.16 Å and half at 8.77 Å", "energy_meV_per_magnetic_atom": -21}, {"order": "parallel spins", "energy_meV_per_magnetic_atom": 0}, {"order": "the ground state's order (spins opposed in none of the Co–Co pairs at 7.16 Å and all at 8.77 Å)", "energy_meV_per_magnetic_atom": 3.6}, {"order": "spins opposed in 2/3 of the Co–Co pairs at 7.16 Å and none at 8.77 Å", "energy_meV_per_magnetic_atom": 12.7}]}, "ground_state": {"method": "r²SCAN+U+rVV10", "program": "dft", "energy_above_hull_meV_per_atom": 28}, "notes_on_the_results": {"notes": ["By their coarse meshes of k-points, the list's energies can be several meV off.", "Spins are parallel out to 7.16 Å, and opposed in all of the Co–Co pairs at 8.77 Å and in all at 11.32 Å. The spins form alternating (001) layers, 8.8 Å apart. With its spins parallel, the net moment is 2.38 μB per formula unit, which counts the spin outside the spheres too.", "This is the lowest state found from ten collinear starts. The list's distances and energies, per Co, are from rougher runs with fewer k-points, on the structure relaxed from parallel spins. With the full k-points, and relaxed only where that promised a gain, this state lies 31 meV per Co below parallel spins. Relaxing this order promised next to no gain, so its structure is the one to which the parallel start relaxed. The order that is lowest in the list ends 0.2 meV per Co above this one. The list leaves out further states, from +18.7 up.", "The electrons with a U may settle in several states, and this is the lowest that a search found in this cell.", "The ground state's Fermi level lies about 0.4 eV below a gap of about 2.0 eV, with 4 holes between them for every 30 atoms.", "The crystal comes out as a metal with its U, which suits insulators: a U favours moments, and an order of charges or orbitals that would open a gap can be missed."]}}